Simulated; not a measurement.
{"formula": "Hg2Cd3SeS4", "space_group": "I-4m2", "property": "surface energy and band edges", "of": {"face": "(1 1 10)", "termination": "Hg2Cd3SeS4, with Hg2Cd3SeS4 at 2.09 Å beneath it as cut"}, "method": {"name": "r²SCAN+rVV10 on a slab, with HSE06 for the band edges that are marked so", "program": "dft", "known_error": "In our tests on ten faces, ionisation energies were on average 0.4 eV off in HSE06 and 0.8 in r²SCAN, and up to 1.1 and 1.7 too low (MgO), and seven faces' affinities 0.3 and 0.4 eV off on average, and up to 0.9 and 1.2; the surface energy is untested."}, "notes": ["The cut breaks 4.8 Cd–S (2.54 Å), 1.6 Hg–S (2.56 Å) and 1.6 Hg–Se (2.64 Å) bonds per nm², for the two new faces together.", "The slab is bare and stoichiometric. A learned potential (PET-OMat) chose its cut and starting positions, from which r²SCAN+rVV10 relaxed it, with its middle held. A reconstruction may have been missed.", "The values leave out spin–orbit coupling."], "caution": "The crystal's structure or ground state is in some doubt; see the notes after the results.", "values": {"surface_energy_J_per_m2": 0.47, "ionisation_energy_eV": 5.84, "electron_affinity_eV": 5.35, "ionisation_energy_hse06_eV": 6.13, "electron_affinity_hse06_eV": 5.1, "gap_at_face_eV": 0.49, "tensile_surface_stress_averaged_over_directions_N_per_m": 0.2, "outer_atoms_move_out_from_slab_middle_A": {"S": 0.14, "Hg": -0.49, "Cd": -0.52, "Se": 0.31}}, "structure": {"cell": {"a": 4.186, "c": 29.56}, "sites": [["Hg", "4e", 0, 0, 0.1953], ["Cd", "2a", 0, 0, 0], ["Cd", "4e", 0, 0, 0.4029], ["Se", "2c", 0, 0.5, 0.25], ["S", "4f", 0, 0.5, 0.0486], ["S", "4f", 0, 0.5, 0.6455]], "relaxed_in": "r²SCAN+rVV10", "starting_structure": "a calculated one, made by putting other elements into a structure from the Materials Project or the Crystallography Open Database and relaxing it with the learned potential PET-OMat", "slab": {"atoms": 80, "thickness_A": 16.7, "surface_cell": {"a": 5.92, "b": 20.92, "gamma": 90.0}}}, "ground_state": {"method": "r²SCAN+rVV10", "program": "dft", "energy_above_hull_meV_per_atom": 20, "magnetic_order": "none"}, "notes_on_the_results": {"notes": ["The remaining notes are on the crystal's structure and ground state.", "In r²SCAN+rVV10, a gap as narrow as this crystal's is often half the real one, or less."]}, "run_times": {"this_property": ["The learned potential PET-OMat, first guess at the structure, which DFT may not use (10 atoms): 11 s on 4 vCPUs (AMD EPYC).", "The learned potential PET-OMat, screening and relaxations of candidate slabs, 3 runs (at most 128 atoms): from 44 s (1 face) to 4.6 min (14 faces) on 16 vCPUs, summing to 6.1 min.", "r²SCAN+rVV10 single point, 14 runs: from 16 s (10 atoms, 119 k-points) to 2.2 min (80 atoms, 10 k-points, cell with vacuum) on 16 vCPUs (AMD EPYC), summing to 11 min.", "r²SCAN+rVV10 single point (20 atoms, 9 k-points, cell with vacuum): 22 s on 4 vCPUs (AMD EPYC).", "r²SCAN+rVV10 relaxation in a fixed cell, 6 runs (cell with vacuum): from 16 s (20 atoms, 16 k-points, 4 steps) to 3.8 min (80 atoms, 8 k-points, 5 steps) on 16 vCPUs (AMD EPYC), summing to 11 min.", "r²SCAN+rVV10 single point with band energies, 3 runs (cell with vacuum): from 70 s (40 atoms, 25 k-points, bands at 38 k-points) to 5.0 min (80 atoms, 10 k-points, bands at 13 k-points) on 16 vCPUs (AMD EPYC), summing to 10 min.", "r²SCAN+rVV10 single point with band energies (10 atoms, 81 k-points, bands at 1 k-point): 12 s on 4 vCPUs (AMD EPYC).", "HSE06 single point with band energies (10 atoms, 81 k-points, bands at 1 k-point): 53 s on 16 vCPUs (AMD EPYC).", "HSE06 single point, 2 runs (cell with vacuum): 6.0 min (20 atoms, 9 k-points) and 80 min (50 atoms, 4 k-points) on 16 vCPUs (AMD EPYC).", "HSE06 single point (50 atoms, 3 k-points, cell with vacuum): 48 min on 32 vCPUs (AMD EPYC).", "Together these used 59 vCPU-hours.", "These runs were for 3 cuts of its faces together."]}}